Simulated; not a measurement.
{"formula": "La2Ni4Ga3Sn", "space_group": "P-4m2", "property": "electric field gradients and quadrupole couplings", "method": {"name": "r²SCAN", "program": "our DFT code", "known_error": "In our tests on 74 crystals, 83 quadrupole couplings of various elements lay typically 10% from the measured ones, and within 25% four times in five, though small ones can be far off."}, "notes": ["The gradients are for atoms at rest. Vzz is the tensor's principal value of largest size. A coupling is the size of eQVzz/h, for the isotope's tabulated quadrupole moment Q (Stone, IAEA, INDC(NDS)-0833, 2021). A site's number counts its element's sites in the structure's order.", "Spin–orbit coupling is left out, which can move the gradients at and beside Sn. In our tests it moved some heavy elements' by next to nothing, and Bi's in Bi₂Se₃ by over half."], "caution": "Some of these results are doubtful; see the notes after them.", "values": {"sites": {"La": {"Vzz_1e21_V_per_m2": 3.56, "asymmetry": 0.1, "isotope": "139La", "quadrupole_coupling_size_MHz": 17.7, "highest_NQR_line_MHz": 3.79}, "Ni1": {"Vzz_1e21_V_per_m2": 3.19, "asymmetry": 0.0, "isotope": "61Ni", "quadrupole_coupling_size_MHz": 12.5, "highest_NQR_line_MHz": 6.24}, "Ni2": {"Vzz_1e21_V_per_m2": 3.65, "asymmetry": 0.0, "isotope": "61Ni", "quadrupole_coupling_size_MHz": 14.3, "highest_NQR_line_MHz": 7.15}, "Ni3": {"Vzz_1e21_V_per_m2": 1.58, "asymmetry": 0.17, "isotope": "61Ni", "quadrupole_coupling_size_MHz": 6.19, "highest_NQR_line_MHz": 3.11}, "Ga1": {"Vzz_1e21_V_per_m2": -4.44, "asymmetry": 0.0, "Vzz_axis": "along c", "isotope": "69Ga", "quadrupole_coupling_size_MHz": 18.4, "highest_NQR_line_MHz": 9.18}, "Ga2": {"Vzz_1e21_V_per_m2": -2.29, "asymmetry": 0.14, "Vzz_axis": "along c (towards a neighbouring Ni)", "isotope": "69Ga", "quadrupole_coupling_size_MHz": 9.47, "highest_NQR_line_MHz": 4.75}, "Sn": {"Vzz_1e21_V_per_m2": -10.8, "asymmetry": 0.0}}}, "structure": {"cell": {"a": 4.298, "c": 9.777}, "sites": [["La", "2g", 0, 0.5, 0.2376], ["Ni", "1a", 0, 0, 0], ["Ni", "1b", 0.5, 0.5, 0], ["Ni", "2g", 0, 0.5, 0.6395], ["Ga", "1c", 0.5, 0.5, 0.5], ["Ga", "2g", 0, 0.5, 0.886], ["Sn", "1d", 0, 0, 0.5]], "relaxed_in": "r²SCAN", "starting_structure": "a calculated one from the Alexandria database"}, "ground_state": {"method": "r²SCAN", "program": "our DFT code", "energy_above_hull_meV_per_atom": 24, "magnetic_order": "none"}, "notes_on_the_results": {"notes": ["By Löwdin's projections, Ga1's p orbital along the axis of Vzz holds 0.87 electrons, and the two across it 0.74 each on average; Ga2's p orbital along the axis of Vzz holds 0.88 electrons, and the two across it 0.82 each on average. These counts move charge from anions to cations, so they compare only between sites with like neighbours, and to about 0.03 electron. In our tests an imbalance of under 0.2 electron followed the gradient poorly.", "The gradient at Ni1, Ni2 and Ni3 is less sure than the known error says. In our repeats of gradients over 0.3 × 10²¹ V/m² that passed our other checks, our DFT code's and VASP's sizes differed by over a quarter at 17 of 48 sites of Ni and 12 of 44 of Ir, against 4% of all others.", "At La, Ni1, Ni2, Ni3 and Sn, a coarser mesh of k-points may change the gradient by up to a quarter, or by 0.04 × 10²¹ V/m² where it is small."]}, "run_times": {"this_property": ["Our DFT code, r²SCAN single point with electric field gradients (10 atoms, 2,250 k-points): 42 s on 16 vCPUs (AMD EPYC).", "Our DFT code, r²SCAN single point with electric field gradients (10 atoms, 1,024 k-points): 1.7 min on 4 vCPUs (AMD EPYC).", "Our DFT code, r²SCAN single point (10 atoms, 486 k-points): 74 s on 4 vCPUs (AMD EPYC).", "Together these used 23 vCPU-minutes."]}}